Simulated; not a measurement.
{"formula": "TiRhAs", "space_group": "F-43m", "property": "second-order optical susceptibility", "method": {"name": "r²SCAN perturbation theory to third order, for the electrons at low frequency with the ions held", "program": "The DFT code, with our own scripts for the figures over directions", "known_error": "In our tests on CdTe, ZnGeP₂, GaAs and ZnO, whose gaps in r²SCAN are under 1.5 eV, the largest entries were 1.2, 1.2, 1.35 and 3.2 times those measured with infrared light (ZnO's by Zu et al., arXiv:2304.14532), and a smaller entry was far rougher."}, "notes": ["The response has local fields but no excitons, and keeps r²SCAN's own gap, which is about 1.0 eV on its k-mesh, though a mesh can miss the band edges.", "d is half of χ⁽²⁾, in Voigt's notation with x, y and z along a, b and c. Symmetry, and Kleinman's at low frequency, gives the entries that aren't listed, and all change sign in the inverted crystal.", "A powder's d is Kurtz and Perry's root mean square over orientations, which ignores phase matching. The largest d is a size, without its sign.", "A direction in square brackets is a lattice vector's."], "structure": {"cell": {"a": 5.856}, "sites": [["Ti", "4a", 0, 0, 0], ["Rh", "4c", 0.25, 0.25, 0.25], ["As", "4b", 0.5, 0.5, 0.5]], "relaxed_in": "r²SCAN", "starting_structure": "a calculated one from the Open Quantum Materials Database"}, "values": {"powder_d_pm_per_V": 34.3, "largest_d_with_pump_and_harmonic_polarised_alike_pm_per_V": 46.9, "light_polarised_for_that_d": "along [111]", "d_pm_per_V": {"d14": -40.6}, "refractive_index": 4.119, "miller_ratio_pm_per_V": 0.008}, "ground_state": {"method": "r²SCAN", "program": "dft", "energy_above_hull_meV_per_atom": 0, "magnetic_order": "none"}, "notes_on_the_results": {"notes": ["Miller's ratio is the powder's d over the cube of the mean linear susceptibility. The run bounds its own numerical error at 0.02 pm/V in an entry of d.", "The remaining notes are on the crystal's structure and ground state.", "At its size, the gap in r²SCAN is typically 20 to 40% too narrow, by our tests, and can be under half the real one."]}, "run_times": {"this_property": ["r²SCAN DFPT Raman tensors and χ⁽²⁾ with their ground state (3 atoms, 6×6×6 k-mesh, 8×8×8 k-mesh for the density and further k-points of its own for the field's response): 29 s on 16 vCPUs (Intel Xeon)."]}}